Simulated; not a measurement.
{"formula": "MgF2", "space_group": "Imma", "property": "band gap", "method": {"name": "HSE06, without phonons or spin–orbit coupling, but for the values that name the coupling", "program": "dft"}, "notes": ["HSE06's band edges were sought on its k-mesh, at points where the ground state's bands lie at or near their edges, and where its own levels pointed to a narrower gap. So a place that symmetry doesn't fix is usually taken from those bands, and is only rough.", "Coordinates of k are in the reciprocal axes of the conventional cell."], "values": {"band_gap_eV": 8.6, "gap_type": "indirect", "valence_top_at": "near k = (0.4, 0, 0)", "conduction_bottom_at": "Γ", "least_direct_gap_eV": 8.67, "least_direct_gap_at": "Γ", "band_gap_with_spin_orbit_eV": 8.6}, "measured": ["Measured on MgF2 (P42/mnm): band gap 12.0 eV.", "Measured on MgF2 (P42/mnm): band gap 12.4 eV (reflectance).", "Measured on MgF2 (P42/mnm): optical gap 11.8 eV (single crystal)."], "structure": {"cell": {"a": 3.861, "b": 6.355, "c": 8.817}, "sites": [["Mg", "4e", 0, 0.25, 0.1109], ["F", "4a", 0, 0, 0], ["F", "4e", 0, 0.25, 0.3383]], "relaxed_in": "r²SCAN", "starting_structure": "a calculated one from the Alexandria database"}, "ground_state": {"method": "r²SCAN", "program": "dft", "energy_above_hull_meV_per_atom": 161, "band_gap_eV": 7.33, "magnetic_order": "none"}, "notes_on_the_results": {"notes": ["Spin–orbit coupling doesn't change the gap in r²SCAN on this structure, and so is taken not to change HSE06's.", "The remaining notes are on the crystal's structure and ground state.", "The crystal lies 161 meV per atom above another structure of this formula, one from the Materials Project in space group P4_2/mnm."], "on_the_method": {"known_error": "In our tests on 19 halides to which it gave over 6 eV, HSE06 was 2 eV narrower than the measured gap on average."}}, "run_times": {"this_property": ["HSE06 single point with band energies (6 atoms, 45 k-points, bands at 5 k-points): 7 s on 16 vCPUs (AMD EPYC).", "r²SCAN+SOC single point with band energies (6 atoms, 96 k-points, with a search for the band edges over many further k-points): 6 s on 16 vCPUs (AMD EPYC).", "Together these used 3.5 vCPU-minutes.", "Of these, the runs added for a study of the band edges with spin–orbit coupling (methods run: r²SCAN+SOC) used 96 vCPU-seconds.", "A calculation may also rest on runs that weren't added for it."]}}